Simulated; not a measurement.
{"formula": "ErPtSb", "space_group": "F-43m", "property": "quasiparticle band gap", "method": {"name": "G₀W₀ from r²SCAN with our DFT code's correction for the incomplete basis, without phonons or spin–orbit coupling", "program": "Our DFT code, with the basis correction from", "known_error": "In our tests on 13 compounds of Ru, Pd, Os, Ir or Pt, G₀W₀ from r²SCAN with the basis correction and the self-energy's diagonal alone missed 8 measured band gaps by 0.1 eV on average (by 13% in the median) and by 0.3 at worst, and was too wide in 5 and too narrow in 3. It lay from 0.12 eV below to 0.54 eV above the 5 measured optical gaps, which excitons can lower, and differed from them by 10% in the median. Spin–orbit coupling was included in those tests. We have no test on a narrow gap among heavy atoms without spin–orbit coupling. In our tests on nine simple compounds of Tl, Pb or Bi, with an extrapolated basis, G₀W₀ from r²SCAN was 0.7 eV too wide on average without that coupling."}, "notes": ["Spin–orbit coupling on Pt and Sb can narrow the gap by tenths of an eV or more where their p or d states form a band edge, above all a degenerate one.", "The remaining notes are on the crystal's structure and ground state.", "Er is calculated as trivalent, with its 4f electrons held in the core, so their moment and levels are left out. Its PAW file is pslibrary's, regenerated with an added f projector that was set by agreement with VASP.", "The ground state's band edges weren't searched for again with spin–orbit coupling, so its gap with that may be too wide. The ground state's two gaps alone don't show whether spin–orbit coupling has inverted the bands.", "The ground state's values with spin–orbit coupling are our DFT code's without it, plus the changes that VASP finds in r²SCAN, since our DFT code can't add it with our PAW files that hold 4f electrons in the core."], "values": {"band_gap_eV": 0.41, "gap_type": "direct", "valence_top_at": "Γ", "conduction_bottom_at": "Γ", "least_direct_gap_eV": 0.41, "numerical_error_eV": 0.25, "quasiparticle_weight_at_valence_top": 0.76, "quasiparticle_weight_at_conduction_bottom": 0.77, "gap_between_the_same_states_in_r²SCAN_eV": 0.34, "gap_between_the_same_states_with_bare_exchange_eV": 4.5, "band_gap_with_spin_orbit_eV": null}, "structure": {"cell": {"a": 6.53}, "sites": [["Er", "4a", 0, 0, 0], ["Pt", "4c", 0.25, 0.25, 0.25], ["Sb", "4b", 0.5, 0.5, 0.5]], "relaxed_in": "r²SCAN", "starting_structure": "a calculated one from the Materials Project"}, "ground_state": {"method": "r²SCAN", "program": "our DFT code", "energy_above_hull_meV_per_atom": 0, "band_gap_eV": 0.34, "band_gap_with_spin_orbit_eV": 0.11, "magnetic_order_without_4f_moments": "none"}, "notes_on_the_results": {"notes": ["On 216 k-points, with the screening and the empty bands cut off at 100 eV, G₀W₀'s gap is an unconverged 0.58 eV between the final edge states. Extrapolating the mesh, from 64 and 216 points, changes that by +0.02 eV. Our DFT code's own correction for the incomplete basis, taken from two further runs on that finer mesh, one without it and one with it and with the program's own choice of bands and screening cutoff, changes it by −0.19 eV. The numerical error is about ±0.25 eV, mostly from the basis. The basis's share of that error isn't measured for this crystal, but is taken as 40% of the correction, and at least 0.25 eV.", "The compact d levels of Pt converge very slowly with the basis in GW, so where they form a band edge, the gap rests on our DFT code's correction for that basis, and may be off by a few tenths of an eV. Its accuracy isn't established for Pt, where the error may be larger.", "The 4f electrons of Er are held in the core, so this is the gap between the other bands, and any 4f level inside it is missed.", "The gap with spin–orbit coupling isn't calculated, since our PAW files with 4f electrons in the core are only scalar-relativistic. The change that VASP finds in the ground state's gap can't stand in for it, since that gap is closed or may be inverted. The coupling could close or invert a gap as narrow as this.", "As is usual, this G₀W₀ takes only the self-energy's diagonal, and linearises the quasiparticle equation. The weights Z are from the runs without the basis correction.", "Our DFT code gives the quasiparticle levels and their correction for the basis, and our own scripts extrapolate them in k-points and interpolate them onto a denser mesh of k-points."]}, "run_times": {"this_property": ["Our DFT code, G₀W₀@r²SCAN quasiparticle energies with their ground state, 2 runs (3 atoms, 180 bands, 100 eV screening cutoff): 9 s (4×4×4 k-mesh) and 15 s (6×6×6 k-mesh) on 4 vCPUs (AMD EPYC).", "Our DFT code, r²SCAN single point with band energies (3 atoms, 7×7×7 k-mesh, bands at 13 k-points): 7 s on 4 vCPUs (AMD EPYC).", "Our DFT code, G₀W₀@r²SCAN quasiparticle energies without the basis correction, with their ground state (3 atoms, 6×6×6 k-mesh, 180 bands, 100 eV screening cutoff): 66 s on 4 vCPUs (Intel Xeon).", "Our DFT code, G₀W₀@r²SCAN quasiparticle energies with the basis correction, with their ground state (3 atoms, 6×6×6 k-mesh, 124 bands, 100 eV screening cutoff): 66 s on 4 vCPUs (Intel Xeon).", "Together these used 11 vCPU-minutes."]}}